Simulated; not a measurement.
{"formula": "PbCoPuO6", "space_group": "P-31c", "property": "magnetic ground state among collinear orders", "method": {"name": "r²SCAN+U (U = 2.3 eV on Co and 1 eV on Pu)", "program": "dft", "known_error": "Our tests don't give its error for the magnetic order of a compound of Np or Pu, and it can choose the wrong order, or give one to a crystal that really has none."}, "notes": ["The moments are spins alone, and a site's is that within a sphere whose radius is about 0.4 of its atom's shortest bond.", "The values with spin–orbit coupling rest on a further run, with no atom moved and the spins started along c. All the others leave it out. A small change in an actinide's spin doesn't show that the coupling matters little.", "The moments on plutonium are the spins alone, without the orbital moment, which opposes the spin and is usually as large or larger. The real moments on plutonium, and their order, may be quite different, or they may vanish.", "With spin–orbit coupling a gap in r²SCAN+U is usually too narrow, so it needn't be nearer the real one than the gap without."], "caution": "Some of these results are doubtful; see the notes after them.", "structure": {"cell": {"a": 5.13, "c": 10.999}, "sites": [["Pb", "2b", 0, 0, 0], ["Co", "2c", "1/3", "2/3", 0.25], ["Pu", "2d", "2/3", "1/3", 0.25], ["O", "12i", 0.0137, 0.3727, 0.151]], "relaxed_in": "r²SCAN+U (U = 2.3 eV on Co and 1 eV on Pu)", "starting_structure": "a calculated one from the Alexandria database"}, "values": {"magnetic_order": "antiferromagnetic", "kind_of_order_is_decided_in_this_method": true, "net_moment_μB_per_formula_unit": 0.0, "site_moments_μB": {"Pu": [1.34, -1.34], "O": [0.09, -0.09]}, "with_spin_orbit": {"sizes_of_spin_moments_μB": {"Pu": 1.19}}, "without_it_on_the_same_k_points": {"sizes_of_spin_moments_μB": {"Pu": 1.34}}, "list_of_orders": [{"order": "the ground state's order (spins opposed in none of the Pu–Pu pairs at 5.13 Å and all at 6.25 Å)", "energy_meV_per_magnetic_atom": -1.5}, {"order": "spins opposed in none of the Pu–Pu pairs at 5.13 Å and half at 6.25 Å", "energy_meV_per_magnetic_atom": -0.8}, {"order": "spins opposed in 2/3 of the Pu–Pu pairs at 5.13 Å and 1/3 at 6.25 Å", "energy_meV_per_magnetic_atom": -0.7}, {"order": "spins opposed in 2/3 of the Pu–Pu pairs at 5.13 Å and half at 6.25 Å", "energy_meV_per_magnetic_atom": -0.2}, {"order": "parallel spins", "energy_meV_per_magnetic_atom": 0}]}, "ground_state": {"method": "r²SCAN+U", "program": "dft", "energy_above_hull_meV_per_atom": 178}, "notes_on_the_results": {"notes": ["By their coarse meshes of k-points, the list's energies can be several meV off.", "Spins are parallel out to 5.13 Å, and opposed in all of the Pu–Pu pairs at 6.25 Å and in all at 8.08 Å. The spins form alternating (001) layers, 5.5 Å apart.", "This is the lowest state found from 12 collinear starts. The list's distances and energies, per Pu, are from rougher runs with fewer k-points, on the structure relaxed from parallel spins. With the full k-points, and relaxed only where that promised a gain, this state lies 1.5 meV per Pu below parallel spins. Relaxing this order promised next to no gain, so its structure is the one to which the parallel start relaxed. The list leaves out further states, from +0.3 up.", "The electrons with a U may settle in several states, and this is the lowest that a search found in this cell. A run that starts from free atoms' orbitals, with high parallel spins, ends instead in another insulating state with moments of 2.9 μB. That lies 88 meV per atom above the lowest state that a search of the orbitals finds, with both on a starting guess that a learned potential had relaxed and DFT hadn't."]}}